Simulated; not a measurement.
{"formula": "Nb2VW8", "space_group": "C2/m", "property": "orbital make-up of the electronic states", "method": {"name": "r²SCAN, with Löwdin's projections of the states", "program": "our DFT code", "known_error": "In our tests on 61 crystals, our DFT code and VASP agreed within 0.05 eV on a centre and 1 point on a share nine times in ten, but another choice of orbitals often changes a share by 10 to 60% of itself, and typically moves a centre by 0.1 eV, or by 0.3 for an early metal's d and 0.7 for a metal's p."}, "notes": ["Our DFT code projects the states on free atoms' orbitals, made orthogonal by Löwdin's method, and our own script averages over energy, so counts and shares are approximate.", "A shell's centre is the mean energy of the middle 80% of its filled states, over all its element's atoms, and its marks are the means around their 10% and 90% points. Its count includes its share of the bonds, so a formally empty shell has one too.", "Energies are from the Fermi level, and states are counted down to −17 eV. A shell may have gaps between its marks, so its centre is a mean and needn't be a level. Weight in a distant band can pull a mark far out, and the centre too.", "Densities of states are of both spins, and are converged to about 5%, except beside narrow peaks and in dips. Those at the Fermi level are averaged over about 0.1 eV, so beside a steep edge they take in its tail.", "The rest of the states lies in shells that aren't named, such as most elements' outer s, or in no orbital, as between the atoms. Most metals' empty p shells aren't projected on, so their neighbours' counts and shares take in part of that weight.", "These states are calculated without spin–orbit coupling, which would split W 5d."], "values": {"filled_shells": {"Nb 4d": {"electrons_per_atom": 4.3, "centre_eV": -2.35, "lower_mark_eV": -4.6, "upper_mark_eV": -0.7}, "V 3d": {"electrons_per_atom": 3.9, "centre_eV": -1.78, "lower_mark_eV": -4.0, "upper_mark_eV": -0.5}, "W 5d": {"electrons_per_atom": 4.9, "centre_eV": -2.68, "lower_mark_eV": -4.8, "upper_mark_eV": -0.9}}, "states_at_the_fermi_level_per_eV_per_atom": 0.39, "mean_states_per_eV_per_atom_in_ranges_from_the_fermi_level": {"−1.5 to 0 eV": 0.96, "−0.3 to 0 eV": 0.43, "0 to 0.3 eV": 0.4, "0 to 1.5 eV": 0.53}, "shares_at_the_fermi_level_percent": {"W 5d": 51, "Nb 4d": 16, "V 3d": 11, "the rest": 21}, "states_at_the_fermi_level_per_eV_per_atom_of_its_element": {"Nb 4d": 0.35, "V 3d": 0.49, "W 5d": 0.27}}, "structure": {"cell": {"a": 16.176, "b": 3.17, "c": 7.102, "beta": 105.3}, "sites": [["Nb", "4i", 0.2729, 0, 0.3609], ["V", "2a", 0, 0, 0], ["W", "4i", 0.0886, 0, 0.4504], ["W", "4i", 0.18, 0, 0.9103], ["W", "4i", 0.3675, 0, 0.8245], ["W", "4i", 0.4557, 0, 0.2715]], "relaxed_in": "r²SCAN", "starting_structure": "a calculated one from the Alexandria database"}, "ground_state": {"method": "r²SCAN", "program": "our DFT code", "energy_above_hull_meV_per_atom": 17, "magnetic_order": "none"}, "notes_on_the_results": {"notes": ["Within 1.5 eV of the Fermi level the density of states, per eV and atom and averaged over about 0.1 eV, is highest (1.47) at −1.30 eV. Within 1.5 eV of the Fermi level it is lowest (0.37) at +0.35 eV."]}, "run_times": {"this_property": ["Our DFT code, r²SCAN single point with density of states (11 atoms, 605 k-points, 4,410-point k-mesh for the density of states): 1.7 min on 16 vCPUs (AMD EPYC)."]}}